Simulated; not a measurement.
{"formula": "SrWON2", "space_group": "Pca2_1", "property": "Pockels effect", "method": {"name": "r²SCAN perturbation theory for χ⁽²⁾, the Raman tensors, the Born charges and the vibrations at Γ, in a clamped cell at 0 K and at low optical frequency", "program": "The DFT code, with our own scripts for combining those by Veithen, Gonze and Ghosez's formula", "known_error": "In our tests on three crystals whose gaps in r²SCAN are under 1.5 eV, CdSe's r was 0.9 times the measured one, GaAs's 1.4 times, and CuCl's had the wrong sign."}, "notes": ["r is in Voigt's notation, with x, y and z along a, b and c. Symmetry gives the entries that aren't listed, and all change sign in the inverted crystal.", "Each largest value is over all polarisations of the light and directions of the field. The field's sense, which isn't given, is the one that makes r positive, and its parts' signs follow that.", "A field E changes the refractive index n by −n³rE/2.", "The values leave out spin–orbit coupling.", "The remaining notes are on the crystal's structure and ground state.", "The gap in r²SCAN is typically 20 to 30% too narrow, by our tests."], "structure": {"cell": {"a": 5.558, "b": 5.577, "c": 8.393}, "sites": [["Sr", "4a", 0.2424, 0.2456, 0], ["W", "4a", 0.2363, 0.7381, 0.2396], ["O", "4a", 0.0441, 0.032, 0.2762], ["N", "4a", 0.0088, 0.4811, 0.7685], ["N", "4a", 0.2477, 0.7599, 0.0267]], "relaxed_in": "r²SCAN", "starting_structure": "a calculated one from the Open Quantum Materials Database"}, "values": {"largest_r_pm_per_V": 11.7, "largest_n3r_pm_per_V": 213, "largest_n3r_over_the_permittivity_along_the_field_pm_per_V": 7.79, "of_the_largest_r": {"light_polarised": "at θ = 30° from z and φ = 90° from x", "field": "at θ = 46° from z and φ = 90° from x", "electrons_part_pm_per_V": 2.17, "ions_part_pm_per_V": 9.53, "clamped_permittivity_along_the_field": 32.2, "vibrations_that_give_most": [{"frequency_cm-1": 282, "part_pm_per_V": 2.19, "kinetic_energy": "53% on O, 34% on N and 13% on W"}, {"frequency_cm-1": 311, "part_pm_per_V": 1.79, "kinetic_energy": "72% on N and 21% on O"}, {"frequency_cm-1": 830, "part_pm_per_V": 1.66, "kinetic_energy": "95% on N"}]}, "of_the_largest_n3r_over_the_permittivity": {"light_polarised": "along c", "field": "along c", "refractive_index": 2.589, "r_pm_per_V": 11.0, "electrons_part_pm_per_V": 1.78, "ions_part_pm_per_V": 9.23, "clamped_permittivity_along_the_field": 24.5, "vibrations_that_give_most": [{"frequency_cm-1": 86, "part_pm_per_V": 2.73, "kinetic_energy": "36% on W, 25% on O, 23% on Sr and 17% on N"}, {"frequency_cm-1": 830, "part_pm_per_V": 2.58, "kinetic_energy": "95% on N"}]}, "r_pm_per_V": {"r33": -11.0, "r51": -9.93, "r42": -9.62, "r13": 6.54, "r23": 0.16}, "electrons_parts_pm_per_V": {"r33": -1.78, "r51": -1.72, "r42": -1.59, "r13": -1.32, "r23": -1.43}, "ions_parts_pm_per_V": {"r33": -9.23, "r51": -8.21, "r42": -8.03, "r13": 7.86, "r23": 1.59}, "refractive_indices_for_light_polarised": {"along a": 2.952, "along b": 2.731, "along c": 2.589}}, "ground_state": {"method": "r²SCAN", "program": "dft", "energy_above_hull_meV_per_atom": 6, "magnetic_order": "none"}, "notes_on_the_results": {"notes": ["The electrons' response keeps r²SCAN's own gap, which is about 1.3 eV on its k-mesh, though a mesh can miss the band edges. The cell is clamped, as above its acoustic resonances, so the part that a piezoelectric strain adds is left out.", "The product n³r is largest for about the same light and field as r.", "The remaining notes are on the crystal's structure and ground state.", "The crystal lies 6 meV per atom above another structure of this formula, one from OQMD in space group P1."]}, "run_times": {"this_property": ["r²SCAN DFPT Raman tensors and χ⁽²⁾ with their ground state (20 atoms, 48 k-points, 320-point k-mesh for the density and further k-points of its own for the field's response): 17 min on 16 vCPUs (Intel Xeon).", "r²SCAN DFPT Γ-point phonons, permittivity and Born charges with their ground state (20 atoms, 90 k-points, further k-points of its own for the field's response): 2.6 min on 16 vCPUs (Intel Xeon).", "Together these used 5.3 vCPU-hours."]}}